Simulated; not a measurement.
{"formula": "Ag2CuAsO4", "space_group": "P1", "property": "a calculation that gave no result", "of": {"calculation": "a switching path"}, "method": {"name": "a switching path, for the crystal as relaxed in r²SCAN", "program": "The DFT code for the ground state"}, "notes": ["The remaining notes are on the crystal's structure and ground state.", "r²SCAN binds monovalent Cu in oxides too weakly against divalent Cu and the metal, by about 0.1 eV for each Cu atom in our test against measurement. So it makes Cu₂O unstable against CuO and Cu, though the real one is stable.", "r²SCAN puts Cu's and Ag's filled d levels too high, so such a compound's gap is typically 0.8 to 1.5 eV too narrow, and can close."], "structure": {"cell": {"a": 4.998, "b": 5.058, "c": 5.294, "alpha": 63.7, "beta": 64.95, "gamma": 85.22}, "sites": [["Ag", "1a", 0, 0, 0], ["Ag", "1a", 0.1661, 0.7502, 0.5344], ["Cu", "1a", 0.3814, 0.6061, 0.9755], ["As", "1a", 0.7407, 0.3126, 0.4837], ["O", "1a", 0.0924, 0.2628, 0.2618], ["O", "1a", 0.5272, 0.9908, 0.6308], ["O", "1a", 0.6147, 0.5976, 0.2576], ["O", "1a", 0.753, 0.3794, 0.7667]], "relaxed_in": "r²SCAN", "starting_structure": "a calculated one from the Alexandria database"}, "ground_state": {"method": "r²SCAN", "program": "dft", "energy_above_hull_meV_per_atom": 71, "magnetic_order": "none"}, "notes_on_the_results": {"notes": ["The polarisation would be the change from a reference, a non-polar structure halfway to the reversed crystal, and each one that DFT was given couldn't be relaxed, or changed too far as it relaxed. The search found only far references, which take a large shear, or a shift of over 1.2 Å for some atom or 0.56 Å as a root mean square. A real crystal may well not switch by so long a route. Of six far references that were found, DFT was given only the one that a learned potential, PET-OMat, chose after relaxing each itself. No value here is the potential's."]}, "run_times": {"this_calculation": ["The learned potential PET-OMat, screening of polarisation-switching paths (8 atoms, 6 paths): 27 s on 4 vCPUs (AMD EPYC).", "r²SCAN relaxation, 3 runs (8 atoms): from 23 s (420 k-points, 7 steps) to 53 s (972 k-points, 7 steps) on 16 vCPUs (AMD EPYC), summing to 1.9 min.", "Together these used 32 vCPU-minutes."]}}